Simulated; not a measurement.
{"formula": "GeSi", "crystal": "ordered SiGe", "space_group": "F-43m", "property": "how much a point defect lowers the lattice thermal conductivity", "of": {"defect": "C between the atoms", "charge": 0, "unpaired_electrons": 0, "masses_amu": {"C": 12.0}, "1e20_per_cm3_as_percent_of_the_atoms": 0.21}, "method": {"programs": "VASP 6.6.1, with our own scripts for the relaxations and force constants", "steps": ["The defect's spin and starting structure were taken from a separate search of ours in VASP, among several structures. By that search's energies in r²SCAN, set against HSE06's band edges, this is its stable charge for Fermi levels from 0.36 to 0.89 eV above the valence-band top, in a gap of 1.09 eV.", "The aim was to relax it in r²SCAN in supercells of 64 and 216 sites, and in HSE06 and PBEsol in 64, and to take its force constants from moving the nearby atoms by ±0.02 Å, for its scattering of phonons. The runs have a cutoff of 420 eV and one k-point, away from Γ, but for r²SCAN's relaxation in the small supercell, which has 4 symmetric ones."], "sites_in_the_supercells": {"small": 64, "large": 216}}, "no_result": "Its force constants in r²SCAN, in the small supercell, leave one distortion unstable, but relaxing along that gained under 1 meV. So either its well is too flat for these force constants to resolve, or the single k-point has softened it, and no harmonic scattering rates can be given.", "structure": {"host": {"cell_in_Å": {"r²SCAN": {"a": 5.553}, "HSE06": {"a": 5.546}, "PBEsol": {"a": 5.56}}, "sites_in_r²SCAN": [["Ge", "4a", 0.0, 0.0, 0.0], ["Si", "4c", 0.25, 0.25, 0.25]], "starting_structure": "a calculated one from the Materials Project"}}, "run_times": ["r²SCAN relaxation in VASP, 2 runs (65 atoms): 439 to 793 s each on 32 vCPUs (AMD EPYC).", "r²SCAN relaxation in VASP, 2 runs (65 atoms): 68 to 86 s each on 16 vCPUs (AMD EPYC).", "r²SCAN force constants in VASP, 2 runs (65 atoms): 1,816 to 1,842 s each on 16 vCPUs (AMD EPYC).", "the change in the force constants, and the supercell's stability, 2 runs: 1 to 2 s each on 4 vCPUs (AMD EPYC, Intel Xeon)."]}